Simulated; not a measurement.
{"formula": "Rb3LiPa2Te6", "space_group": "C2/m", "property": "electric field gradients and quadrupole couplings", "method": {"name": "r²SCAN+rVV10", "program": "dft", "known_error": "In our tests on 74 crystals, none a known magnet or with a U, 83 quadrupole couplings lay typically 10% from the measured ones, but small ones can be far off, and in four salts with nearly degenerate d orbitals Fe's Mössbauer splittings were mostly 1.6 to 3 times too large."}, "notes": ["The gradients are for atoms at rest. Vzz is the tensor's principal value of largest size. A coupling is the size of eQVzz/h, for the isotope's tabulated quadrupole moment Q (Stone, IAEA, INDC(NDS)-0833, 2021). A site's number counts its element's sites in the structure's order.", "Spin–orbit coupling is left out, which can move the gradients at and beside Pa and Te. In our tests it moved some heavy elements' by next to nothing, and Bi's in Bi₂Se₃ by over half.", "The gradients are those of the magnetic state, whose order, uneven filling of the orbitals or slight distortion can give a site a gradient or an asymmetry that the structure's symmetry forbids. Where it makes a site's atoms differ, the largest is given. An NQR line leaves out the hyperfine field of that order, which would split it.", "The remaining notes are on the crystal's structure and ground state.", "Few compounds of Pa have been made, so a missing competing phase is likelier than usual.", "A partly filled 5f shell has several states in r²SCAN, and a calculation can end in one that is up to 0.1 eV per atom above the lowest, with another gap and another ranking of the magnetic orders.", "With moments on an open 5f shell, the gap in r²SCAN+rVV10 was typically one to two thirds of HSE06's in our tests, both without spin–orbit coupling, which may narrow them.", "With spin–orbit coupling a gap in r²SCAN+rVV10 is usually too narrow, so it needn't be nearer the real one than the gap without.", "r²SCAN+rVV10 can choose the wrong magnetic order, or give one to a crystal that really has none."], "caution": "The crystal's structure or ground state is in some doubt; see the notes after the results.", "values": {"sites": {"Rb1": {"Vzz_1e21_V_per_m2": -3.72, "asymmetry": 0.03, "isotope": "87Rb", "quadrupole_coupling_size_MHz": 12.0, "highest_NQR_line_MHz": 6.01}, "Rb2": {"Vzz_1e21_V_per_m2": -3.51, "asymmetry": 0.07, "isotope": "87Rb", "quadrupole_coupling_size_MHz": 11.3, "highest_NQR_line_MHz": 5.68}, "Li": {"Vzz_1e21_V_per_m2": 0.012, "asymmetry": 0.4, "Vzz_axis": "at 67° to its shortest bond (to Te)", "isotope": "7Li", "quadrupole_coupling_size_MHz": 0.012, "highest_NQR_line_MHz": 0.006}, "Pa": {"Vzz_1e21_V_per_m2": null}, "Te1": {"Vzz_1e21_V_per_m2": -0.31, "asymmetry": 0.25}, "Te2": {"Vzz_1e21_V_per_m2": -0.47, "asymmetry": 0.08}}}, "structure": {"cell": {"a": 7.884, "b": 13.661, "c": 8.777, "beta": 107.33}, "sites": [["Rb", "2a", 0, 0, 0], ["Rb", "4g", 0, 0.338, 0], ["Li", "2d", 0, 0.5, 0.5], ["Pa", "4h", 0, 0.1672, 0.5], ["Te", "4i", 0.2268, 0, 0.6996], ["Te", "8j", 0.2381, 0.3294, 0.7026]], "relaxed_in": "r²SCAN+rVV10", "starting_structure": "a calculated one from the Alexandria database"}, "ground_state": {"method": "r²SCAN+rVV10", "program": "dft", "energy_above_hull_meV_per_atom": 15, "magnetic_order": "antiferromagnetic"}, "notes_on_the_results": {"notes": ["In 10²¹ V/m², Vzz comes out as +3.34 (asymmetry 0.12) at Pa. That isn't given as a value, since the f shell may be partly filled, and this calculation can't be relied on for which of its orbitals are filled.", "The remaining notes are on the crystal's structure and ground state.", "The ground state's moments on protactinium are the spins alone, without the orbital moments that spin–orbit coupling brings. The real moments on protactinium, and their order, may be quite different, or they may vanish."]}, "run_times": {"this_property": ["r²SCAN+rVV10 single point with electric field gradients (12 atoms, 100 k-points, spin-polarised): 2.4 min on 16 vCPUs (Intel Xeon)."]}}